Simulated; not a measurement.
{"formula": "La2TiO5", "space_group": "Pnma", "property": "Raman spectrum", "method": {"name": "harmonic modes at Γ, from force constants, Born charges and Raman tensors by perturbation theory in r²SCAN, with Placzek's formula for a powder's areas at 532 nm and 300 K, off resonance", "program": "The DFT code, with our own scripts for the modes, their symmetries and their areas", "known_error": "In our tests on 40 insulators, half of 110 measured Raman lines were met within 1.4%, and nine in ten within 7%; the line of largest area was the one that is measured strongest in 8 of 10 crystals (whose spectra we took from memory), and no efficiency was set against a measured one."}, "notes": ["Strongest means of largest area. Widths aren't calculated, and a narrow line may stand taller.", "Only a few kinds of bond are examined in naming a mode's motion, so it may also stretch others.", "The remaining notes are on the crystal's structure and ground state.", "In a wide-gap oxide of Ti, V, Nb, Ta, Mo or W, the gap in r²SCAN is typically 0 to 15% below the measured edge of absorption, by our tests."], "caution": "Some of these results are doubtful; see the notes after them.", "values": {"lines_allowed_by_symmetry": 48, "strongest_line_cm-1": 61, "strongest_line_percent_of_area": 39, "strongest_line_efficiency_1e-9_per_cm_per_sr": 950, "total_efficiency_1e-9_per_cm_per_sr": 2400, "lines": [{"frequency_cm-1": 47, "symmetry": "B3g", "area_percent_of_strongest": null, "kinetic_energy_and_motion": "Ti 63%, La 24%; stretches Ti–O"}, {"frequency_cm-1": 50, "symmetry": "B2g", "area_percent_of_strongest": null, "kinetic_energy_and_motion": "La 64%, O 29%"}, {"frequency_cm-1": 61, "symmetry": "B1g", "area_percent_of_strongest": 100, "kinetic_energy_and_motion": "Ti 77%, La 17%"}, {"frequency_cm-1": 68, "symmetry": "Ag", "area_percent_of_strongest": 2, "kinetic_energy_and_motion": "La 54%, O 26%, Ti 20%"}, {"frequency_cm-1": 76, "symmetry": "Ag", "area_percent_of_strongest": 2, "kinetic_energy_and_motion": "La 77%, O 16%"}, {"frequency_cm-1": 94, "symmetry": "B3g", "area_percent_of_strongest": "<1", "kinetic_energy_and_motion": "La 67%, Ti 23%"}, {"frequency_cm-1": 99, "symmetry": "Ag", "area_percent_of_strongest": 5, "kinetic_energy_and_motion": "La 88%"}, {"frequency_cm-1": 103, "symmetry": "B1g", "area_percent_of_strongest": 16, "kinetic_energy_and_motion": "La 83%"}, {"frequency_cm-1": 114, "symmetry": "B1g", "area_percent_of_strongest": 9, "kinetic_energy_and_motion": "La 84%"}, {"frequency_cm-1": 120, "symmetry": "B3g", "area_percent_of_strongest": "<1", "kinetic_energy_and_motion": "La 89%"}, {"frequency_cm-1": 128, "symmetry": "B2g", "area_percent_of_strongest": 3, "kinetic_energy_and_motion": "La 94%"}, {"frequency_cm-1": 138, "symmetry": "Ag", "area_percent_of_strongest": 2, "kinetic_energy_and_motion": "O 53%, La 34%"}, {"frequency_cm-1": 147, "symmetry": "B2g", "area_percent_of_strongest": 1, "kinetic_energy_and_motion": "La 65%, O 24%"}, {"frequency_cm-1": 151, "symmetry": "B2g", "area_percent_of_strongest": "<1", "kinetic_energy_and_motion": "La 76%, O 20%"}, {"frequency_cm-1": 183, "symmetry": "Ag", "area_percent_of_strongest": 9, "kinetic_energy_and_motion": "La 53%, O 32%"}, {"frequency_cm-1": 196, "symmetry": "B2g", "area_percent_of_strongest": "<1", "kinetic_energy_and_motion": "La 58%, O 31%"}, {"frequency_cm-1": 200, "symmetry": "Ag", "area_percent_of_strongest": 9, "kinetic_energy_and_motion": "O 66%, La 29%"}, {"frequency_cm-1": 208, "symmetry": "B2g", "area_percent_of_strongest": "<1", "kinetic_energy_and_motion": "O 64%, La 24%"}, {"frequency_cm-1": 214, "symmetry": "Ag", "area_percent_of_strongest": 3, "kinetic_energy_and_motion": "O 73%, La 18%"}, {"frequency_cm-1": 226, "symmetry": "B2g", "area_percent_of_strongest": "<1", "kinetic_energy_and_motion": "O 68%, Ti 30%"}, {"frequency_cm-1": 235, "symmetry": "B3g", "area_percent_of_strongest": "<1", "kinetic_energy_and_motion": "O 85%"}, {"frequency_cm-1": 241, "symmetry": "Ag", "area_percent_of_strongest": 2, "kinetic_energy_and_motion": "O 49%, La 39%"}, {"frequency_cm-1": 249, "symmetry": "B1g", "area_percent_of_strongest": 6, "kinetic_energy_and_motion": "O 89%"}, {"frequency_cm-1": 261, "symmetry": "B2g", "area_percent_of_strongest": "<1", "kinetic_energy_and_motion": "O 75%, Ti 20%"}, {"frequency_cm-1": 298, "symmetry": "B1g", "area_percent_of_strongest": "<1", "kinetic_energy_and_motion": "O 96%"}, {"frequency_cm-1": 302, "symmetry": "B3g", "area_percent_of_strongest": 1, "kinetic_energy_and_motion": "O 97%"}, {"frequency_cm-1": 325, "symmetry": "B3g", "area_percent_of_strongest": "<1", "kinetic_energy_and_motion": "O 96%"}, {"frequency_cm-1": 330, "symmetry": "B2g", "area_percent_of_strongest": "<1", "kinetic_energy_and_motion": "O 89%"}, {"frequency_cm-1": 334, "symmetry": "B1g", "area_percent_of_strongest": 14, "kinetic_energy_and_motion": "O 97%"}, {"frequency_cm-1": 335, "symmetry": "Ag", "area_percent_of_strongest": 15, "kinetic_energy_and_motion": "O 98%"}, {"frequency_cm-1": 342, "symmetry": "Ag", "area_percent_of_strongest": "<1", "kinetic_energy_and_motion": "O 99%"}, {"frequency_cm-1": 343, "symmetry": "B2g", "area_percent_of_strongest": 6, "kinetic_energy_and_motion": "O 88%"}, {"frequency_cm-1": 394, "symmetry": "B1g", "area_percent_of_strongest": "<1", "kinetic_energy_and_motion": "O 98%"}, {"frequency_cm-1": 413, "symmetry": "B2g", "area_percent_of_strongest": "<1", "kinetic_energy_and_motion": "O 93%"}, {"frequency_cm-1": 416, "symmetry": "B3g", "area_percent_of_strongest": 2, "kinetic_energy_and_motion": "O 99%"}, {"frequency_cm-1": 417, "symmetry": "Ag", "area_percent_of_strongest": 1, "kinetic_energy_and_motion": "O 85%"}, {"frequency_cm-1": 430, "symmetry": "B2g", "area_percent_of_strongest": "<1", "kinetic_energy_and_motion": "O 84%"}, {"frequency_cm-1": 438, "symmetry": "Ag", "area_percent_of_strongest": "<1", "kinetic_energy_and_motion": "O 76%, Ti 22%"}, {"frequency_cm-1": 464, "symmetry": "B2g", "area_percent_of_strongest": 3, "kinetic_energy_and_motion": "O 97%"}, {"frequency_cm-1": 474, "symmetry": "Ag", "area_percent_of_strongest": 2, "kinetic_energy_and_motion": "O 97%"}, {"frequency_cm-1": 510, "symmetry": "B3g", "area_percent_of_strongest": "<1", "kinetic_energy_and_motion": "O 100%; stretches Ti–O"}, {"frequency_cm-1": 516, "symmetry": "B1g", "area_percent_of_strongest": 10, "kinetic_energy_and_motion": "O 100%; stretches Ti–O"}, {"frequency_cm-1": 545, "symmetry": "Ag", "area_percent_of_strongest": "<1", "kinetic_energy_and_motion": "O 61%, Ti 39%; stretches Ti–O"}, {"frequency_cm-1": 636, "symmetry": "Ag", "area_percent_of_strongest": 3, "kinetic_energy_and_motion": "O 79%, Ti 21%; stretches Ti–O"}, {"frequency_cm-1": 653, "symmetry": "B2g", "area_percent_of_strongest": "<1", "kinetic_energy_and_motion": "O 81%, Ti 18%; stretches Ti–O"}, {"frequency_cm-1": 682, "symmetry": "B2g", "area_percent_of_strongest": 2, "kinetic_energy_and_motion": "O 75%, Ti 24%; stretches Ti–O"}, {"frequency_cm-1": 771, "symmetry": "Ag", "area_percent_of_strongest": 19, "kinetic_energy_and_motion": "O 82%, Ti 18%; stretches Ti–O"}, {"frequency_cm-1": 811, "symmetry": "B2g", "area_percent_of_strongest": "<1", "kinetic_energy_and_motion": "O 76%, Ti 23%; stretches Ti–O"}], "optical_modes_by_where_symmetry_allows_them": {"Raman": "16Ag + 8B1g + 16B2g + 8B3g", "infrared": "15B1u + 7B2u + 15B3u", "neither Raman nor infrared": "8Au"}, "mean_electronic_permittivity": 4.24}, "structure": {"cell": {"a": 11.038, "b": 3.929, "c": 11.431}, "sites": [["La", "4c", 0.096, 0.25, 0.2157], ["La", "4c", 0.1364, 0.25, 0.5608], ["Ti", "4c", 0.1935, 0.25, 0.8722], ["O", "4c", 0.0385, 0.25, 0.8299], ["O", "4c", 0.2264, 0.25, 0.0337], ["O", "4c", 0.2618, 0.25, 0.3758], ["O", "4c", 0.2811, 0.25, 0.7298], ["O", "4c", 0.4915, 0.25, 0.102]], "relaxed_in": "r²SCAN", "starting_structure": "a measured one from the Crystallography Open Database"}, "ground_state": {"method": "r²SCAN", "program": "dft", "energy_above_hull_meV_per_atom": 0, "magnetic_order": "none"}, "notes_on_the_results": {"notes": ["Its lines under 50 cm⁻¹ aren't counted among the strongest, in the shares or in the efficiencies. They lie close to the laser's own line, and their areas go nearly as the inverse square of an unsure frequency. As calculated, and in percent of the strongest line above 50 cm⁻¹, those areas are 13 at 47 and under 1 at 50 cm⁻¹.", "In the vibration at 61 cm⁻¹, with the largest move of an atom taken as 0.1 Å, the first-order changes of length include −0.10 to +0.10 Å for Ti–O (1.78 to 2.03 Å long, and changing most at 2.03).", "A separate calculation of its harmonic spectrum, by frozen waves, found no imaginary mode at its own wavevectors."]}, "run_times": {"this_property": ["r²SCAN DFPT Γ-point phonons, permittivity and Born charges with their ground state (32 atoms, 20 k-points, further k-points of its own for the field's response): 1.9 min on 16 vCPUs (AMD EPYC).", "r²SCAN DFPT Raman tensors and χ⁽²⁾ with their ground state (32 atoms, 6 k-points, 20-point k-mesh for the density and further k-points of its own for the field's response): 3.3 min on 16 vCPUs (AMD EPYC).", "Together these used 82 vCPU-minutes."]}}